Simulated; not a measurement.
{"formula": "Lu2Sn2O7", "space_group": "Fd-3m", "property": "point defect", "of": {"defect": "Sb on Sn's site"}, "method": {"name": "r²SCAN supercell at one k-point, searched from several starting structures in PBEsol, corrected for its size, and set against HSE06's band edges", "program": "VASP 6.6.1, with our DFT code for the band edges and the permittivity, and pydefect 0.10.1 for the correction", "known_error": "Twenty donors' levels were 0.15 eV from measured ones on average, but the seven deeper than 0.1 eV were 0.4 off and the worst 1.4; formation energies were 0.5 eV off for Schottky and Frenkel pairs, nearly all in halides, and a like calculation of neutral oxygen vacancies was 0.8 eV off."}, "notes": ["Charges from +1 to −1 were calculated, in a supercell of 88 atoms whose images lie 10.3 Å apart. There, at one mean-value k-point, away from Γ, VASP relaxed ten defect structures with PBEsol, and then, with r²SCAN, the best at each charge that the defect held. A relaxation stops, often at its first step in the second functional, once it is predicted to gain under 4 meV more in the first or 8 meV in the second, and that gain is counted. One that runs out of steps may have up to 50 meV left. The size correction (after Kumagai and Oba) uses a static permittivity of 21.", "The remaining notes are on the crystal's structure and ground state.", "The gap in r²SCAN is typically 20 to 30% too narrow, by our tests."], "caution": "Some of these results are doubtful; see the notes after them.", "structure": {"origin_choice": 2, "cell": {"a": 10.3}, "sites": [["Lu", "16c", 0, 0, 0], ["Sn", "16d", 0.5, 0.5, 0.5], ["O", "8a", 0.125, 0.125, 0.125], ["O", "48f", 0.4098, 0.125, 0.125]], "relaxed_in": "r²SCAN", "starting_structure": "a calculated one from the Materials Project"}, "values": {"host_band_gap_eV": 4.42, "stable_charges": null, "transition_levels": [{"charges": "+1/0", "above_valence_band_eV": null, "below_conduction_band_eV": null}, {"charges": "0/-1", "above_valence_band_eV": null, "below_conduction_band_eV": null}], "formation_energy_with_fermi_level_at_valence_band_top_eV": {"+1": -3.17, "0": null, "-1": 4.47}, "formation_energy_with_fermi_level_in_mid_gap_eV": -0.97, "growth_for_these_energies": {"favours_the_defect": "most", "chemical_potentials_from_elements_at_0_K_eV": {"Sb": -0.3, "Sn": -1.09}, "in_equilibrium_with": ["solid SnO₂ from the Materials Project", "solid Lu₃SbO₇ from the Materials Project", "solid Lu₃Sb₅O₁₂ from the Materials Project"]}, "unpaired_electrons": {"+1": 0, "0": 1, "-1": 0}}, "ground_state": {"method": "r²SCAN", "program": "our DFT code", "energy_above_hull_meV_per_atom": 0, "magnetic_order": "none"}, "notes_on_the_results": {"notes": ["Aligned by the mean electrostatic potential, HSE06's valence-band top lies 0.72 eV below r²SCAN's, and its conduction-band bottom 0.21 eV above r²SCAN's, whose gap is 3.49 eV with the supercell's settings. These values leave out spin–orbit coupling, which narrows the ground state's gap by 0.02 eV. Unless it is said below, a deep level stays put while those edges move, so its depth changes by that edge's shift.", "At a charge of +1, it has 6 O at 1.97 Å, where Sn had 6 O at 2.04 Å. At a charge of −1, it has 6 O at 2.07 to 2.31 Å, where Sn had 6 O at 2.04 Å, and lies 0.3 Å off the site. At a charge of 0 the defect has the localised electron. 30% of its orbital is on one Sb, with 45% in all on three O nearby. The Sb's 6 bonds to O, of 1.97 Å, lengthen by between 0.04 and 0.17 Å.", "The following capture's numbers are only for information, and aren't settled, since the energy of one of its two charges isn't. At a charge of 0 the defect can capture a hole from the valence-band top, which frees 3.82 eV. The atoms then move, by 3.4 amu^½ Å in mass-weighted distance, and give 1.95 eV to phonons, so the emission peaks at 1.87 eV. Of that relaxation, 0.36 eV is the correction for the cell's size, mostly for the ions' polarisation beyond it. The motion and its forces are only those within the cell. By the forces that set off that motion, the phonons' mean energy is 50 meV, and so the Huang–Rhys factor is 39. That makes the band 0.73 eV wide at half its height in the cold, and 0.85 eV at 300 K. The two states' parabolas cross 0.45 eV up, which is the classical barrier to capture without light. Any error in HSE06's gap passes into these energies.", "At a charge of 0 the electron is loosely trapped. In our tests such ones came out up to 1.1 eV deeper than in HSE06, so that charge's energy and levels aren't settled.", "These numbers aren't settled, and are only for information. The charges that came out stable are +1, 0 and −1. With the Fermi level at the valence-band top, the formation energy came out at 0.64 eV at a charge of 0. A localised carrier's energy is from an orbital of the distorted cell without it, and moves with its band edge from r²SCAN to HSE06. Counted from the valence-band top, the runs put the level (+1/0) at 3.82 eV and the level (0/−1) at 3.83 eV.", "O₂ is taken as no richer than at 1000 K and 1 bar, and all else is at 0 K. With the Fermi level less than 3.17 eV above the valence-band top its energy is below zero, so it would form until it had pushed the Fermi level back.", "Only the nearest neighbours are listed, so longer bonds may be left out. HSE06 often makes so wide a gap too narrow, by a few tenths of an eV or, in the widest, by over 2 eV, so levels may lie further from one edge or both than is given, and one just inside the true gap may be missed. The edges' error also passes into the formation energies of charged states, and of those with a shallow or localised carrier."]}, "run_times": {"this_property": ["Our DFT code, r²SCAN single point (22 atoms, 4×4×4 k-mesh): 11 s on 4 vCPUs (AMD EPYC).", "Our DFT code, HSE06 single point (22 atoms, 3×3×3 k-mesh): 21 s on 16 vCPUs (AMD EPYC).", "Our DFT code, r²SCAN single point with band energies (22 atoms, 4×4×4 k-mesh, bands at 4 k-points): 11 s on 4 vCPUs (AMD EPYC).", "Our DFT code, r²SCAN DFPT Γ-point phonons, permittivity and Born charges with their ground state (22 atoms, 4×4×4 k-mesh, further k-points of its own for the field's response): 65 s on 16 vCPUs (AMD EPYC).", "pydefect, finite-size charge corrections, 13 runs: 2 to 3 s each on 4 vCPUs, summing to 32 s.", "Its runs, timed or not, include those on the perfect crystal, and any on an element, but not those behind its hull of competing phases."]}}